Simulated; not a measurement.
{"formula": "Pt2Cu3Zn3", "space_group": "Pmmm", "property": "Bader charges", "method": {"name": "r²SCAN, with Bader's analysis of the density", "program": "our DFT code", "known_error": "In our tests on over 100 crystals, our DFT code's and VASP's mean charges of an element differed by 0.01 e in the median, and by about 0.3 e at most, in perchlorates, where our DFT code's match a calculation with all the electrons."}, "notes": ["Sites are numbered by element in the order of the structure's list, and are given only where an element's atoms differ by 0.05 e or more.", "A Bader charge is not an oxidation state: in a salt it's usually smaller, and in an alloy it also counts how the atoms share the space.", "Our own script averages the atoms' charges, and gives any maximum of the density on a bond between two like atoms of a non-metal or metalloid to those atoms.", "Electrons between the atoms, as in an electride, count as an atom's unless the density has a maximum there.", "The values leave out spin–orbit coupling."], "structure": {"cell": {"a": 3.766, "b": 3.79, "c": 7.359}, "sites": [["Pt", "2q", 0, 0, 0.2507], ["Cu", "1e", 0, 0.5, 0], ["Cu", "2t", 0.5, 0.5, 0.246], ["Zn", "1b", 0.5, 0, 0], ["Zn", "1d", 0.5, 0, 0.5], ["Zn", "1g", 0, 0.5, 0.5]], "relaxed_in": "r²SCAN", "starting_structure": "a calculated one from the Alexandria database"}, "values": {"mean_charges_e": {"Pt": -0.88, "Cu": 0.13, "Zn": 0.45}, "charges_of_unlike_sites_e": {"Zn1": 0.49, "Zn2": 0.44, "Zn3": 0.43}, "mean_basin_volumes_Å3": {"Pt": 18.8, "Cu": 11.5, "Zn": 11.0}}, "ground_state": {"method": "r²SCAN", "program": "our DFT code", "energy_above_hull_meV_per_atom": 8, "magnetic_order": "none"}, "run_times": {"this_property": ["Our DFT code, r²SCAN single point with Bader charges (8 atoms, 810 k-points): 41 s on 4 vCPUs (AMD EPYC)."]}}